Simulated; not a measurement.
{"formula": "(H3O)(HF)F", "space_group": "P2_1/c", "property": "band gap under pressure", "method": {"name": "r²SCAN+rVV10, from cells of slightly less and more volume with the shape and atoms relaxed, at 0 K", "program": "dft", "known_error": "In our tests of r²SCAN on nine mostly stiff crystals without moments, the gap's dE/d ln V was on average 1.0 eV from the measured one and its dE/dP 7 meV per GPa, though a soft crystal's error per GPa can be many times that."}, "notes": ["Its molecules, chains or layers are only weakly bound to one another, so the modulus, and any slope per GPa, is rough.", "The remaining notes are on the crystal's structure and ground state.", "In a crystal of molecules, the gap in r²SCAN+rVV10 was typically 35 to 45% narrower than by G₀W₀ in our tests."], "values": {"gap_slope_with_pressure_meV_per_GPa": 124, "gap_slope_with_log_volume_eV": -2.08, "least_direct_gap_slope_with_log_volume_eV": -1.76, "hydrostatic_bulk_modulus_GPa": 16.8}, "structure": {"cell": {"a": 3.266, "b": 5.936, "c": 11.031, "beta": 97.35}, "sites": [["O", "4e", 0.0365, 0.1497, 0.3773], ["H", "4e", 0.111, 0.7054, 0.6544], ["H", "4e", 0.1769, 0.0793, 0.3092], ["H", "4e", 0.2403, 0.1864, 0.45], ["H", "4e", 0.4567, 0.1297, 0.1192], ["F", "4e", 0.3377, -0.0119, 0.2015], ["F", "4e", 0.4371, 0.7329, 0.4425]], "relaxed_in": "r²SCAN+rVV10", "starting_structure": "a measured one, of the deuterated compound, from the Crystallography Open Database"}, "ground_state": {"method": "r²SCAN+rVV10", "program": "dft", "energy_above_hull_meV_per_atom": 0, "band_gap_eV": 7.94, "magnetic_order": "none"}, "notes_on_the_results": {"notes": ["With 2% less and more volume (steps of 0.02 in ln V), and the shape and atoms relaxed, the pressure changes by +0.36 and −0.32 GPa, which is a bulk modulus of 16.8 GPa. Each 1% of volume changes a by 0.67%, b by 0.09% and c by 0.24%, and the angles too.", "The r²SCAN+rVV10 gap changes by +43 meV when squeezed and by −40 meV when stretched, so dE/d ln V is −2.08 eV and dE/dP is 124.2 meV per GPa.", "The least direct gap changes by +36 meV when squeezed and by −35 meV when stretched, so its dE/d ln V is −1.76 eV and its dE/dP is 105.0 meV per GPa.", "The remaining notes are on the crystal's structure and ground state.", "Its volume ends 10% smaller than in the measured structure from which it began. The calculation leaves out thermal and zero-point expansion."]}, "run_times": {"this_property": ["r²SCAN+rVV10 relaxation in a fixed cell, 7 runs (28 atoms, 192 k-points): from 11 s (2 steps) to 23 s (6 steps) on 16 vCPUs (AMD EPYC), summing to 1.8 min.", "r²SCAN+rVV10 single point with band energies, 3 runs (28 atoms, bands at 54 k-points): from 6 s to 7 s (both of those: 48 k-points) on 16 vCPUs (AMD EPYC), summing to 19 s.", "Together these used 34 vCPU-minutes."]}}